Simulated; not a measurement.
{"material": "amorphous SiO₂/largely crystalline HfO₂ with an oxide layer of 50% Ga and 50% Sn, at 3.6×10¹⁴ cations/cm²", "family": "thinner and thicker dipole layers between amorphous silica and largely crystalline hafnia", "design": {"dopant": "Sn", "codopant": "Ga", "share": 50, "cations": 4}, "added_cations_1e14_per_cm2": {"Ga": 1.81, "Sn": 1.81}, "method": "Learned potentials made this structure. NEP89 quenched the two films, and PET-MAD relaxed them, and then, with every mass set to 25 u, melted the middle of the stack at 5000 K, held it at 3200 K for 4.5 ps, cooled it to 1400 K in 9 ps and then to 100 K, and relaxed it. r²SCAN at 500 eV (PAW, Γ point, dipole correction) then relaxed it for up to 12 steps, towards 0.12 eV/Å. Atoms tagged 0 stayed where the potentials put them, and those tagged 2 moved as one body. The undoped stacks' and crystalline oxides' values were calculated beforehand in the DFT code, with the same PAW files. A threshold shift is the vacuum step of a blank, which is the same stack with a layer of HfO₂, less this stack's. The blank's layer has as many cations as this one. What HSE06 adds to the blank is taken from a blank with eight. No cell was tested for whether bonds still join the silica to the hafnia.", "check_against_measurements": "At this dose the method failed its check. With La, Al and Y, mean shifts from the blank were 0.165 V off, where predicting no shift gives 0.166, though the three came out in the measured order. From the stack with no layer, which wasn't the check's zero, they were 0.05 V off. The measured values were interpolated or scaled from other doses, and the other elements and quantities are unchecked at this one. No measured shift was compared for Ga. No measured shift was compared for Sn.", "limits": "There is no silicon channel, gate metal or fixed charge, and the layer was put at the interface by hand. The potentials have no explicit long-range electrostatics. PET-MAD's energies favour large dipoles more than r²SCAN's do, so it probably exaggerates differences between layers. The slab's free faces can set its gap. The melt's height is fixed by an assumed volume for each oxide, which the added thickness mostly repeats.", "note": "This is one small glass. Its step scatters from glass to glass by 0.6 to 1.2 V, depending on the layer, so only the mean of many is a prediction. A state's shares are as the DFT code divides it among the atoms, and another division would give other shares.", "zero_of_the_shifts": "The blank only adds HfO₂ to HfO₂, which should shift nothing, yet its vacuum step lies 0.21 ± 0.05 V from that of the stack with no layer, for an unknown cause. So the zero of these shifts is unsure by about that much, and those from the blank were mostly more negative than the measured ones.", "threshold_shift_of_all_cells_V": {"mean": 0.028, "standard_error": 0.079, "cells": 119, "mean_from_the_stack_with_no_layer": 0.277}, "r2SCAN": {"vacuum_step_hafnia_less_silica_eV": -2.251, "slab_gap_eV": 3.905, "highest_filled_state_shares": {"O": 0.96, "Si": 0.03, "Hf": 0.0, "Ga": 0.0, "Sn": 0.01}, "lowest_empty_state_shares": {"O": 0.51, "Si": 0.01, "Hf": 0.42, "Ga": 0.02, "Sn": 0.04}, "threshold_shift_V": 1.96, "largest_force_left_eV_per_angstrom": 0.113, "dopants": {"Ga": {"effective_coordination_number": 3.3, "oxygen_bond_angstrom": 1.804, "share_of_its_oxygens_on_Si": 0.43, "share_of_its_oxygens_on_Hf": 0.71}, "Sn": {"effective_coordination_number": 5.41, "oxygen_bond_angstrom": 2.021, "share_of_its_oxygens_on_Si": 0.18, "share_of_its_oxygens_on_Hf": 0.82}}, "Si_O_Si_bridges": 44, "oxygens_on_one_Si": 8, "O_O_bonds": 0}, "structure_from_the_learned_potentials": {"cell_angstrom": [10.5, 10.5, 27.0], "elements": "O O O O Si O O Si O Si O Si O O O O O Si Si O O Si Si Si O Si O O O Si O O O Si Si O O O Si O Si O O Si O Si O O Si O O O O O Si O O O O O O Si O Si Si O O O Si O O Si O O Hf O O O O O Hf O Hf Hf O O O Hf Hf O Hf Hf O O Hf Hf O O O O O O O O O Hf O O Hf Hf O O O O O O O Hf O O O Hf Hf Hf O Hf Hf O O O Hf O O O Hf O O O Hf O Hf O Hf O O Ga Sn Sn O O O O Ga O O", "tags": "11101010110011101010101001111111010100000111000000000001100111001111000111221212221211212222211111112212122121221211212111211122221221122111212211111111111", "positions_angstrom": [[1.627, 3.663, 13.552], [7.46, 8.213, 9.341], [9.856, 2.109, 11.722], [5.884, 2.443, 5.282], [0.626, 1.223, 11.22], [0.564, 1.267, 5.196], [7.692, 3.594, 11.433], [8.22, 1.629, 8.082], [8.78, 6.152, 9.3], [3.867, 6.672, 8.926], [4.979, 0.571, 7.047], [3.121, 4.092, 7.464], [6.815, 1.135, 12.083], [0.142, 8.649, 9.501], [0.214, 5.845, 11.416], [8.508, 2.124, 5.042], [8.593, 10.158, 10.718], [9.2, 8.319, 5.659], [1.214, 7.713, 8.702], [8.0, 7.351, 5.053], [5.608, 1.07, 9.529], [5.835, 0.018, 8.3], [7.496, 10.164, 11.936], [1.862, 1.843, 8.559], [3.276, 1.653, 5.413], [6.014, 8.308, 10.041], [8.366, 1.994, 9.591], [3.44, 5.09, 8.761], [1.932, 1.677, 12.044], [1.758, 2.09, 13.609], [9.951, 3.991, 9.866], [0.714, 6.156, 8.776], [7.012, 6.582, 7.33], [10.182, 5.59, 9.905], [3.934, 6.487, 5.951], [2.654, 7.625, 9.458], [9.583, 1.3, 7.278], [5.411, 6.386, 5.257], [4.66, 1.943, 6.231], [0.157, 7.94, 5.01], [6.974, 6.236, 5.728], [9.328, 8.011, 11.764], [3.173, 1.919, 9.535], [8.986, 2.988, 10.668], [1.915, 0.639, 7.467], [9.534, 1.0, 5.675], [1.792, 3.168, 7.596], [2.84, 7.321, 5.092], [8.152, 7.243, 8.29], [7.395, 0.229, 7.894], [2.162, 9.77, 5.206], [4.149, 7.168, 7.393], [7.429, 4.682, 5.41], [3.195, 5.057, 6.176], [1.643, 8.293, 5.589], [0.534, 1.212, 14.185], [5.114, 6.938, 9.981], [9.048, 9.944, 5.408], [7.467, 2.858, 7.324], [6.333, 9.05, 11.47], [5.03, 2.825, 11.326], [6.469, 2.718, 12.086], [4.41, 3.12, 7.32], [1.981, 0.748, 5.822], [4.415, 1.535, 10.518], [0.704, 1.493, 9.624], [5.232, 9.173, 8.894], [0.489, 10.146, 11.57], [7.337, 3.072, 5.716], [9.196, 7.953, 7.262], [1.437, 8.235, 7.186], [9.889, 9.174, 10.844], [5.597, 3.399, 16.296], [0.21, 8.627, 18.366], [2.082, 0.571, 21.562], [0.33, 6.969, 21.987], [3.548, 6.088, 14.488], [2.086, 9.817, 19.978], [0.669, 6.104, 14.66], [5.583, 9.825, 19.975], [9.082, 0.572, 21.56], [5.583, 7.298, 20.176], [9.044, 9.972, 17.761], [5.582, 0.574, 21.559], [0.914, 6.107, 17.421], [10.484, 8.436, 14.275], [5.582, 2.048, 20.169], [7.157, 2.013, 16.791], [7.334, 8.411, 20.458], [7.333, 4.529, 21.932], [5.582, 5.824, 21.564], [0.334, 3.157, 20.46], [3.834, 4.528, 21.935], [8.362, 3.645, 16.038], [5.664, 9.837, 17.883], [7.283, 4.662, 14.679], [4.018, 9.084, 14.288], [5.38, 0.876, 16.581], [7.2, 5.831, 18.186], [3.89, 3.357, 18.287], [0.333, 4.527, 21.932], [9.083, 7.293, 20.166], [7.341, 0.616, 18.238], [7.336, 6.971, 21.986], [7.402, 8.637, 18.346], [7.334, 3.161, 20.458], [2.083, 7.29, 20.172], [8.603, 0.808, 16.084], [3.832, 8.409, 20.462], [9.048, 4.612, 17.81], [7.333, 9.779, 21.934], [0.331, 9.776, 21.929], [8.77, 8.668, 16.206], [2.083, 2.04, 20.171], [2.214, 8.226, 16.332], [2.685, 0.943, 17.336], [3.831, 6.97, 21.99], [5.467, 4.816, 17.782], [9.084, 2.043, 20.171], [5.738, 8.434, 16.415], [3.882, 5.955, 17.463], [2.118, 4.716, 17.886], [3.832, 3.16, 20.46], [3.98, 7.581, 15.616], [7.426, 3.305, 18.342], [9.729, 10.303, 14.654], [2.082, 5.82, 21.564], [5.582, 4.576, 19.977], [3.832, 1.72, 21.986], [3.834, 9.778, 21.936], [3.768, 2.23, 16.392], [7.332, 1.722, 21.984], [9.08, 9.82, 19.976], [9.085, 6.204, 16.522], [1.988, 9.675, 17.778], [9.084, 4.57, 19.974], [0.333, 1.718, 21.99], [0.292, 3.615, 18.286], [0.204, 7.562, 16.186], [6.185, 5.949, 15.754], [9.082, 5.823, 21.558], [0.301, 10.1, 16.527], [0.334, 8.406, 20.458], [2.085, 4.569, 19.979], [2.467, 3.81, 16.095], [2.14, 4.983, 14.613], [7.374, 7.279, 16.772], [10.052, 6.746, 13.068], [4.104, 0.332, 11.587], [8.411, 5.807, 13.651], [6.362, 3.302, 13.593], [3.864, 8.964, 18.316], [3.854, 0.022, 13.306], [8.211, 9.99, 13.381], [3.201, 1.532, 14.338]]}, "structure_after_r2SCAN": {"cell_angstrom": [10.5, 10.5, 27.0], "elements": "O O O O Si O O Si O Si O Si O O O O O Si Si O O Si Si Si O Si O O O Si O O O Si Si O O O Si O Si O O Si O Si O O Si O O O O O Si O O O O O O Si O Si Si O O O Si O O Si O O Hf O O O O O Hf O Hf Hf O O O Hf Hf O Hf Hf O O Hf Hf O O O O O O O O O Hf O O Hf Hf O O O O O O O Hf O O O Hf Hf Hf O Hf Hf O O O Hf O O O Hf O O O Hf O Hf O Hf O O Ga Sn Sn O O O O Ga O O", "tags": "11101010110011101010101001111111010100000111000000000001100111001111000111221212221211212222211111112212122121221211212111211122221221122111212211111111111", "positions_angstrom": [[1.506, 3.773, 13.308], [7.444, 8.212, 9.333], [9.83, 2.131, 11.701], [5.884, 2.443, 5.282], [0.56, 1.2, 11.19], [0.564, 1.267, 5.196], [7.692, 3.667, 11.404], [8.22, 1.629, 8.082], [8.778, 6.154, 9.3], [3.849, 6.671, 8.92], [4.979, 0.571, 7.047], [3.121, 4.092, 7.464], [6.794, 1.227, 12.021], [0.129, 8.678, 9.484], [0.193, 5.947, 11.411], [8.508, 2.124, 5.042], [8.522, 10.22, 10.633], [9.2, 8.319, 5.659], [1.209, 7.732, 8.698], [8.0, 7.351, 5.053], [5.609, 1.082, 9.515], [5.835, 0.018, 8.3], [7.412, 10.233, 11.844], [1.862, 1.843, 8.559], [3.276, 1.653, 5.413], [5.987, 8.307, 10.011], [8.362, 2.042, 9.579], [3.421, 5.09, 8.764], [1.876, 1.588, 12.044], [1.624, 2.212, 13.529], [9.99, 4.021, 9.895], [0.714, 6.178, 8.775], [7.012, 6.582, 7.33], [10.184, 5.623, 9.904], [3.934, 6.487, 5.951], [2.648, 7.641, 9.458], [9.583, 1.3, 7.278], [5.411, 6.386, 5.257], [4.66, 1.943, 6.231], [0.157, 7.94, 5.01], [6.974, 6.236, 5.728], [9.159, 8.052, 11.663], [3.159, 1.951, 9.534], [8.976, 3.034, 10.65], [1.915, 0.639, 7.467], [9.534, 1.0, 5.675], [1.792, 3.168, 7.596], [2.84, 7.321, 5.092], [8.152, 7.243, 8.29], [7.395, 0.229, 7.894], [2.162, 9.77, 5.206], [4.149, 7.168, 7.393], [7.429, 4.682, 5.41], [3.195, 5.057, 6.176], [1.643, 8.293, 5.589], [0.4, 1.382, 14.156], [5.096, 6.937, 9.977], [9.048, 9.944, 5.408], [7.467, 2.858, 7.324], [6.272, 9.098, 11.42], [5.022, 2.914, 11.248], [6.447, 2.806, 12.03], [4.41, 3.12, 7.32], [1.981, 0.748, 5.822], [4.423, 1.589, 10.482], [0.69, 1.468, 9.607], [5.214, 9.174, 8.87], [0.366, 10.14, 11.581], [7.337, 3.072, 5.716], [9.196, 7.953, 7.262], [1.437, 8.235, 7.186], [9.788, 9.201, 10.773], [5.398, 3.601, 16.158], [-0.032, 8.748, 18.193], [1.85, 0.734, 21.378], [0.098, 7.133, 21.802], [3.311, 6.235, 14.324], [1.854, 9.981, 19.793], [0.444, 6.152, 14.597], [5.351, 9.988, 19.79], [8.849, 0.735, 21.376], [5.351, 7.461, 19.991], [8.825, 10.151, 17.607], [5.35, 0.738, 21.374], [0.327, 6.074, 17.413], [10.305, 8.52, 14.199], [5.35, 2.211, 19.984], [6.988, 2.201, 16.622], [7.102, 8.575, 20.274], [7.101, 4.692, 21.747], [5.35, 5.987, 21.378], [0.102, 3.32, 20.276], [3.602, 4.692, 21.75], [8.196, 3.821, 15.902], [5.422, 10.037, 17.692], [7.095, 4.867, 14.58], [3.637, 9.231, 14.252], [5.211, 1.079, 16.392], [6.988, 6.019, 17.993], [3.63, 3.521, 18.119], [0.101, 4.69, 21.747], [8.851, 7.456, 19.981], [7.123, 0.787, 18.06], [7.104, 7.135, 21.8], [7.15, 8.819, 18.166], [7.101, 3.325, 20.273], [1.851, 7.453, 19.987], [8.458, 0.984, 15.944], [3.599, 8.573, 20.277], [8.91, 4.84, 17.61], [7.101, 9.942, 21.748], [0.099, 9.94, 21.744], [8.559, 8.842, 16.08], [1.851, 2.203, 19.986], [1.945, 8.191, 16.292], [2.592, 1.007, 17.177], [3.598, 7.133, 21.806], [5.245, 4.995, 17.63], [8.852, 2.206, 19.986], [5.509, 8.654, 16.215], [3.589, 6.085, 17.314], [1.826, 4.844, 17.706], [3.6, 3.324, 20.275], [3.748, 7.67, 15.507], [7.212, 3.486, 18.175], [9.594, 10.443, 14.539], [1.85, 5.984, 21.379], [5.35, 4.739, 19.792], [3.6, 1.883, 21.802], [3.602, 9.942, 21.751], [3.589, 2.394, 16.262], [7.1, 1.885, 21.799], [8.848, 9.984, 19.79], [8.731, 6.358, 16.176], [1.781, 9.778, 17.612], [8.852, 4.733, 19.789], [0.1, 1.882, 21.805], [0.074, 3.654, 18.129], [-0.065, 7.667, 16.085], [5.869, 6.159, 15.596], [8.85, 5.986, 21.373], [0.133, 10.229, 16.386], [0.102, 8.57, 20.273], [1.853, 4.732, 19.794], [2.212, 3.943, 15.93], [1.94, 5.091, 14.408], [7.105, 7.48, 16.581], [9.878, 6.832, 12.99], [4.122, 0.414, 11.574], [8.186, 5.927, 13.444], [6.309, 3.39, 13.54], [3.663, 9.064, 18.137], [3.616, 0.152, 13.232], [8.098, 10.047, 13.296], [3.061, 1.707, 14.278]]}, "run_times": ["melt and quench of 2 cells with the learned potential PET-MAD, 64 runs (155 atoms): 1,915 to 4,981 s each on 4 vCPUs (AMD EPYC, Intel Xeon).", "r²SCAN relaxation, 128 runs (155 atoms): 108 to 999 s each on 16 vCPUs (AMD EPYC, Intel Xeon).", "HSE06 single point, 4 runs (155 atoms): 549 to 798 s each on 16 vCPUs (AMD EPYC, Intel Xeon)."]}